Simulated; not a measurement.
{"formula": "Ag6MnGeS8", "space_group": "F-43m", "property": "magnetocrystalline anisotropy and orbital moments", "method": {"name": "r²SCAN with spin–orbit coupling, by second variation with a local stand-in for r²SCAN's exchange–correlation kernel in the spins' response", "program": "dft", "known_error": "On 20 ferromagnetic metals in our tests, given their measured structures and orders, it had the measured easy direction for 15 and the anisotropy constant within a factor of two for 10, but another order can reverse its sign."}, "notes": ["The finest k-mesh has 1,000 points, with 192 empty bands and a smearing of 0.1 eV.", "By its cubic symmetry the crystal has no anisotropy of second order.", "An element's sites are numbered as they come in the structure.", "The remaining notes are on the crystal's structure and ground state.", "Without a U, r²SCAN can turn an insulating sulfide or selenide with moments into a metal, as r²SCAN did GaV₄S₈ in our tests, though most such metals had no gap in HSE06 either.", "r²SCAN can give a metal moments that are too large, or that the real one lacks, and can choose the wrong order."], "caution": "Some of these results are doubtful; see the notes after them.", "structure": {"cell": {"a": 11.213}, "sites": [["Ag", "24f", 0.2439, 0, 0], ["Mn", "4c", 0.25, 0.25, 0.25], ["Ge", "4d", 0.75, 0.75, 0.75], ["S", "16e", 0.1386, 0.1386, 0.1386], ["S", "16e", 0.6352, 0.6352, 0.6352]], "relaxed_in": "r²SCAN", "starting_structure": "a calculated one, made by putting other elements into a structure from the Materials Project or the Crystallography Open Database and relaxing it with the learned potential PET-OMat"}, "values": {"anisotropy_constant_MJ_per_m3": null}, "ground_state": {"method": "r²SCAN", "program": "dft", "energy_above_hull_meV_per_atom": 82, "magnetic_order": "ferromagnetic"}, "notes_on_the_results": {"notes": ["The cell in which it was calculated lacks the crystal's cubic symmetry, so the constant below is only that cell's error, and isn't given as a value.", "Spin–orbit coupling is added to the collinear state by second variation. In r²SCAN the spin moments within atomic spheres are Ag −0.07, Mn 2.61, S1 −0.11, S2 −0.06 μB. The net spin moment gives μ₀M = 0.05 T.", "The spins come out lying in the plane at right angles to [1 −1 1]. Along [1 −1 1] they cost 0.001 meV per magnetic atom more, so K = 0.000 MJ/m³, to within about 0.049 from the k-points and their smearing. K is too near its error, so which direction is easier isn't settled. The order has less symmetry than the crystal, and these directions are for one of its domains.", "In meV per magnetic atom, the energy along [110] less that along [1 −1 1] is made of −0.001 from spin–orbit coupling in second variation and +0.000 from the dipolar fields of every atom's moment (without a sample's shape). Half the change in each element's spin–orbit energy is Ag −0.001, Mn +0.000, Ge +0.000, S +0.000. That splits what two elements cause together equally between them, and would add up to the first part if second order were exact.", "Orbital moments within atomic spheres, in second variation, with the spins along [1 −1 1] and then along [110], and positive where parallel to the atom's spin: Ag 0.012 and 0.012; Mn −0.010 and −0.010; S1 −0.003 and −0.003 μB.", "The anisotropy field 2|K|/M would be 0.0124 T, but no field, magnetic hardness or energy product is given as a value, since K's sign isn't settled."]}, "run_times": {"this_property": ["r²SCAN single point with force-theorem magnetic anisotropy, 2 runs (16 atoms, 5×5×5 k-mesh, spin-polarised): 1.7 min and 7.0 min (10×10×10 k-mesh for the non-self-consistent bands) on 16 vCPUs (AMD EPYC).", "pymatgen, Ewald sums of magnetic dipoles: 1 s on 4 vCPUs (Intel Xeon).", "Together these used 2.3 vCPU-hours."]}}